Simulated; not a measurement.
{"series": "recombinative desorption, as the cover of the other sites changes (reaction: Cl* + H* → HCl(g); crystal: Si₀.₂₅Ge₀.₇₅; face: (001)-2×1; strain: that of growth on Si; at neighbouring atoms of two dimers in one row (Si–Cl and Si–H))", "what_changes": "the cover of the other sites", "about": "These values are gathered from the members' own records, and the series may have further members that aren't given here. A pair of members is compared in the methods that have both. The methods disagree on it if two put it in opposite orders, each by more than any stated margin, and it's otherwise too close to tell if one is within that margin. Signs are counted likewise. A percentage is null where the mean size is within the margin. Agreement between methods doesn't show that they're right.", "quantities": [{"quantity": "the reaction energy, in eV", "methods_and_checks": ["Plane-wave PAW DFT on slabs in the DFT code, with no zero-point terms. A learned potential proposed the structures, r²SCAN+rVV10 converged them, and any other method is a single point on those. This sort of step missed our check against measurements. Against 6 measured barriers to the desorption of H₂ from Si, Ge and diamond, and of HCl and HBr from Ge, with zero-point terms added and the lowest of our mechanisms for each, r²SCAN+rVV10 was off by 0.33 eV on average (15% of their mean size), and too high in 4. On the same structures the error was 0.34 eV (15%) in HSE06-D3(BJ), 0.43 eV (19%) in rev-vdW-DF2, 0.49 eV (21%) in RPBE. Of 8 differences over 0.3 eV between those cases, r²SCAN+rVV10 had the right sign in 8, and was off by 0.63 eV (39%) on average. Most of the references rest on desorption peaks with an assumed prefactor, and are uncertain by about 15%. The largest misses, on diamond, are each for one mechanism. RPBE has no dispersion term, so can put a state that dispersion binds, as it does a large adsorbed molecule, far too high. The methods' agreement is therefore also counted without it."], "members": [{"member": "H", "r²SCAN+rVV10": 3.24, "HSE06-D3(BJ)": 3.23, "rev-vdW-DF2": 3.13, "RPBE": 2.79}, {"member": "none", "note": "Its own record lists a doubt.", "r²SCAN+rVV10": 2.65, "HSE06-D3(BJ)": 2.55, "rev-vdW-DF2": 2.36, "RPBE": 2.0}], "agreement": {"margin": 0.03, "all methods but RPBE": {"on_each_member's_sign": {"agree": 2, "disagree": 0}, "on_each_pair's_order": {"agree": 1, "disagree": 0}}, "all methods": {"on_each_member's_sign": {"agree": 2, "disagree": 0}, "on_each_pair's_order": {"agree": 1, "disagree": 0}}, "HSE06-D3(BJ) against r²SCAN+rVV10": {"on_each_member's_sign": {"agree": 2, "disagree": 0}, "on_each_pair's_order": {"agree": 1, "disagree": 0}, "mean_difference": -0.055, "mean_absolute_difference_as_percent_of_the_mean_size": 1.9, "mean_absolute_difference_in_changes_between_members_as_percent_of_their_mean_size": 15.3}, "rev-vdW-DF2 against r²SCAN+rVV10": {"on_each_member's_sign": {"agree": 2, "disagree": 0}, "on_each_pair's_order": {"agree": 1, "disagree": 0}, "mean_difference": -0.2, "mean_absolute_difference_as_percent_of_the_mean_size": 6.8, "mean_absolute_difference_in_changes_between_members_as_percent_of_their_mean_size": 30.5}, "RPBE against r²SCAN+rVV10": {"on_each_member's_sign": {"agree": 2, "disagree": 0}, "on_each_pair's_order": {"agree": 1, "disagree": 0}, "mean_difference": -0.55, "mean_absolute_difference_as_percent_of_the_mean_size": 18.7, "mean_absolute_difference_in_changes_between_members_as_percent_of_their_mean_size": 33.9}}}]}